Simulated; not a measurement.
{"formula": "CaRuIn5", "space_group": "P4/mmm", "property": "relaxed structure and formation energy", "method": {"name": "r²SCAN", "program": "dft", "known_error": "On alloys and other crystals with few anions or none in our tests, it missed measured formation enthalpies by 0.05 eV per atom and volumes by 1.5% on average. Its competing phases and elements may have used any of our builds. Put on one zero, their energies agreed within 0.13 meV per atom in nine of ten, but about one magnetic run in fifty ended in another state."}, "notes": ["A learned potential took the relaxation's first steps, and DFT finished it. No distortion of lower symmetry was looked for, except any that an order of spins or orbitals brings, so the crystal may be unstable against one.", "The hull is built from a list of measured and predicted phases of these elements, in the same method. Most of those were relaxed by a learned potential and then loosely by DFT, which in a few left the potential's cell as it was.", "In our tests the cohesive energies of 22 transition metals missed by 0.4 eV per atom on average, and a compound carries its elements' errors in proportion.", "The states at the Fermi level are averaged over about 0.1 eV.", "A label such as In1 counts that element's sites, in the structure's order.", "The formation energy is relative to fcc Ca, hcp Ru and tetragonal In.", "Our list of phases has no other structure of this formula, so none was compared."], "values": {"formation_energy_eV_per_atom": -0.314, "energy_above_hull_meV_per_atom": 79, "cohesive_energy_eV_per_atom": 3.22, "band_gap_eV": 0.0, "states_at_fermi_level_per_eV_per_atom": 0.46, "unenhanced_sommerfeld_coefficient_mJ_per_K2_per_mol_of_atoms": 1.08, "density_g_per_cm3": 7.28, "volume_Å3_per_atom": 23.3, "magnetic_order": "none", "dimensions_of_bonding": 3, "is_polar": false, "nearest_neighbours_Å": {"Ru–In": 2.76, "In–In": 2.95, "Ca–In": 3.26}, "neighbours": {"Ca": "12 In (8 at 3.26 and 4 at 3.30 Å)", "Ru": "8 In at 2.76 Å [cube]", "In1": "8 In at 3.26 Å and 4 Ca at 3.30 Å [cuboctahedron]", "In2": "2 Ru at 2.76 Å, 7 In (1 at 2.95, 2 at 3.26 and 4 at 3.30 Å) and 2 Ca at 3.26 Å"}, "shortest_distances_of_other_pairs_Å": {"Ca–Ru": 3.75}, "lowest_mixture_of_other_formulas": [{"formula": "RuIn3", "space_group": "P4_2/mnm", "share_of_atoms": 0.571, "formation_energy_eV_per_atom": -0.243, "structure_is_from": "the Materials Project"}, {"formula": "CaIn2", "space_group": "P6_3/mmc", "share_of_atoms": 0.429, "formation_energy_eV_per_atom": -0.594, "structure_is_from": "the Materials Project"}], "energy_above_that_mixture_meV_per_atom": 79}, "structure": {"cell": {"a": 4.66, "c": 7.509}, "sites": [["Ca", "1a", 0, 0, 0], ["Ru", "1b", 0, 0, 0.5], ["In", "1c", 0.5, 0.5, 0], ["In", "4i", 0, 0.5, 0.3037]], "relaxed_in": "r²SCAN", "before_relaxation": {"source": "a calculated one from the Alexandria database", "space_group": "P4/mmm", "cell": {"a": 4.681, "c": 7.628}, "sites": [["Ca", "1a", 0, 0, 0], ["Ru", "1b", 0, 0, 0.5], ["In", "1c", 0.5, 0.5, 0], ["In", "4i", 0, 0.5, 0.3039]]}}, "notes_on_the_results": {"notes": ["No lower state came from starting with parallel or opposed spins."]}, "run_times": {"relaxation_and_ground_state": ["The learned potential PET-MAD, first guess at the structure, which DFT may not use (7 atoms): 13 s on 4 vCPUs (AMD EPYC).", "r²SCAN single point, 10 runs: from 6 s (7 atoms, 192 k-points, light settings) to 24 s (14 atoms, 96 k-points, spin-polarised, light settings) on 4 vCPUs (AMD EPYC), summing to 2.4 min.", "r²SCAN relaxation (7 atoms, 256 k-points, 4 steps): 15 s on 4 vCPUs (AMD EPYC).", "r²SCAN single point with band energies (7 atoms, 294 k-points, bands at 138 k-points): 15 s on 4 vCPUs (AMD EPYC).", "Together these used 12 vCPU-minutes."]}}